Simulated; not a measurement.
{"formula": "NaPr2(SO4)2F3", "space_group": "C2/c", "property": "infrared spectrum", "method": {"name": "r²SCAN, from the harmonic vibrations at Γ and the Born charges", "program": "our DFT code", "known_error": "In our tests of r²SCAN on 200 measured infrared and Raman lines of 41 crystals, half of the frequencies were within 1.6% and nine in ten within 7%, soft ones worst, but no intensity was compared with a measurement; none of those tests used our PAW files with 4f in the core."}, "notes": ["By symmetry, the optical modes are 23Ag + 25Bg, seen in Raman spectra alone; and 22Au + 23Bu, seen in infrared spectra alone.", "Only a few kinds of bond are examined in naming a mode's motion, so it may also stretch others.", "The lines are at their harmonic, transverse frequencies. Stability away from Γ wasn't calculated. Intensities are areas, averaged over directions and for a mole of the formula as it's written. A relative one has the largest as 100, and is null where symmetry forbids the line. Brackets give the direction of the field that is absorbed. Only the main shares of the kinetic energy are given.", "The remaining notes are on the crystal's structure and ground state.", "Pr is calculated as trivalent, with its 4f electrons held in the core, so their moment and levels are left out. Its PAW file is pslibrary's, regenerated with an added f projector that was set by agreement with VASP.", "Pr's filled 4f level can really lie above the anions' bands, and narrow the gap greatly.", "The gap in r²SCAN is usually too narrow, unless a real 4f level lies inside it."], "caution": "Some of these results are doubtful; see the notes after them.", "values": {"infrared_active_lines": 45, "strongest_line_cm-1": 1069, "its_intensity_km_per_mol": 1698, "total_intensity_km_per_mol": 8934, "highest_polar_longitudinal_frequency_cm-1": 1240, "lines": [{"frequency_cm-1": 61, "symmetry": "Bg", "relative_intensity": null, "raman_active": true, "kinetic_energy": "O 58%, Pr 29%"}, {"frequency_cm-1": 88, "symmetry": "Ag", "relative_intensity": null, "raman_active": true, "kinetic_energy": "Pr 59%, O 23%"}, {"frequency_cm-1": 89, "symmetry": "Bg", "relative_intensity": null, "raman_active": true, "kinetic_energy": "Pr 47%, F 24%"}, {"frequency_cm-1": 91, "symmetry": "Bu (⊥ b)", "relative_intensity": 1, "raman_active": false, "kinetic_energy": "Pr 48%, O 26%, F 18%"}, {"frequency_cm-1": 101, "symmetry": "Bg", "relative_intensity": null, "raman_active": true, "kinetic_energy": "Pr 44%, F 23%, O 20%"}, {"frequency_cm-1": 106, "symmetry": "Bu (⊥ b)", "relative_intensity": 0, "raman_active": false, "kinetic_energy": "Na 70%, F 16%"}, {"frequency_cm-1": 114, "symmetry": "Au (∥ b)", "relative_intensity": 0, "raman_active": false, "kinetic_energy": "Pr 90%"}, {"frequency_cm-1": 115, "symmetry": "Ag", "relative_intensity": null, "raman_active": true, "kinetic_energy": "Pr 76%"}, {"frequency_cm-1": 116, "symmetry": "Bg", "relative_intensity": null, "raman_active": true, "kinetic_energy": "Na 60%, Pr 25%"}, {"frequency_cm-1": 121, "symmetry": "Bu (⊥ b)", "relative_intensity": 4, "raman_active": false, "kinetic_energy": "O 59%, Pr 17%"}, {"frequency_cm-1": 127, "symmetry": "Bg", "relative_intensity": null, "raman_active": true, "kinetic_energy": "O 50%, Pr 19%, F 17%"}, {"frequency_cm-1": 133, "symmetry": "Ag", "relative_intensity": null, "raman_active": true, "kinetic_energy": "O 63%, Pr 16%"}, {"frequency_cm-1": 134, "symmetry": "Bu (⊥ b)", "relative_intensity": 5, "raman_active": false, "kinetic_energy": "O 51%, Na 25%"}, {"frequency_cm-1": 135, "symmetry": "Ag", "relative_intensity": null, "raman_active": true, "kinetic_energy": "O 50%, S 22%", "motion": "shifts SO₄ groups"}, {"frequency_cm-1": 136, "symmetry": "Au (∥ b)", "relative_intensity": 1, "raman_active": false, "kinetic_energy": "O 60%, S 26%", "motion": "shifts SO₄ groups"}, {"frequency_cm-1": 139, "symmetry": "Bu (⊥ b)", "relative_intensity": 14, "raman_active": false, "kinetic_energy": "Pr 40%, F 24%, O 19%"}, {"frequency_cm-1": 148, "symmetry": "Bg", "relative_intensity": null, "raman_active": true, "kinetic_energy": "Pr 34%, O 31%, Na 27%"}, {"frequency_cm-1": 149, "symmetry": "Ag", "relative_intensity": null, "raman_active": true, "kinetic_energy": "O 65%"}, {"frequency_cm-1": 156, "symmetry": "Au (∥ b)", "relative_intensity": 6, "raman_active": false, "kinetic_energy": "O 54%, Na 19%"}, {"frequency_cm-1": 156, "symmetry": "Bg", "relative_intensity": null, "raman_active": true, "kinetic_energy": "O 50%, Pr 22%, Na 17%"}, {"frequency_cm-1": 156, "symmetry": "Bu (⊥ b)", "relative_intensity": 4, "raman_active": false, "kinetic_energy": "O 40%, F 26%, Pr 24%"}, {"frequency_cm-1": 163, "symmetry": "Au (∥ b)", "relative_intensity": 5, "raman_active": false, "kinetic_energy": "O 68%, Na 24%", "motion": "turns SO₄ groups"}, {"frequency_cm-1": 168, "symmetry": "Ag", "relative_intensity": null, "raman_active": true, "kinetic_energy": "O 54%, F 24%"}, {"frequency_cm-1": 172, "symmetry": "Bu (⊥ b)", "relative_intensity": 18, "raman_active": false, "kinetic_energy": "Na 38%, O 36%"}, {"frequency_cm-1": 172, "symmetry": "Ag", "relative_intensity": null, "raman_active": true, "kinetic_energy": "Pr 44%, Na 38%"}, {"frequency_cm-1": 175, "symmetry": "Au (∥ b)", "relative_intensity": 0, "raman_active": false, "kinetic_energy": "O 53%, Na 26%, Pr 16%"}, {"frequency_cm-1": 177, "symmetry": "Bg", "relative_intensity": null, "raman_active": true, "kinetic_energy": "O 49%, F 17%, Na 15%"}, {"frequency_cm-1": 186, "symmetry": "Bg", "relative_intensity": null, "raman_active": true, "kinetic_energy": "O 52%, S 18%, F 16%"}, {"frequency_cm-1": 186, "symmetry": "Au (∥ b)", "relative_intensity": 0, "raman_active": false, "kinetic_energy": "Pr 36%, O 34%, Na 19%"}, {"frequency_cm-1": 193, "symmetry": "Bu (⊥ b)", "relative_intensity": 0, "raman_active": false, "kinetic_energy": "O 61%, Na 23%"}, {"frequency_cm-1": 193, "symmetry": "Au (∥ b)", "relative_intensity": 4, "raman_active": false, "kinetic_energy": "O 44%, Pr 33%", "motion": "stretches Pr–O"}, {"frequency_cm-1": 195, "symmetry": "Ag", "relative_intensity": null, "raman_active": true, "kinetic_energy": "Pr 39%, Na 30%, O 19%"}, {"frequency_cm-1": 197, "symmetry": "Au (∥ b)", "relative_intensity": 3, "raman_active": false, "kinetic_energy": "O 56%, Pr 22%"}, {"frequency_cm-1": 198, "symmetry": "Bg", "relative_intensity": null, "raman_active": true, "kinetic_energy": "Pr 36%, O 30%, F 21%"}, {"frequency_cm-1": 201, "symmetry": "Ag", "relative_intensity": null, "raman_active": true, "kinetic_energy": "O 83%", "motion": "turns SO₄ groups"}, {"frequency_cm-1": 204, "symmetry": "Bu (⊥ b)", "relative_intensity": 8, "raman_active": false, "kinetic_energy": "O 39%, F 26%"}, {"frequency_cm-1": 209, "symmetry": "Bg", "relative_intensity": null, "raman_active": true, "kinetic_energy": "O 57%, Na 27%"}, {"frequency_cm-1": 214, "symmetry": "Au (∥ b)", "relative_intensity": 0, "raman_active": false, "kinetic_energy": "O 92%", "motion": "turns SO₄ groups"}, {"frequency_cm-1": 219, "symmetry": "Bu (⊥ b)", "relative_intensity": 10, "raman_active": false, "kinetic_energy": "F 61%, O 25%"}, {"frequency_cm-1": 223, "symmetry": "Bg", "relative_intensity": null, "raman_active": true, "kinetic_energy": "F 59%, O 25%"}, {"frequency_cm-1": 228, "symmetry": "Bg", "relative_intensity": null, "raman_active": true, "kinetic_energy": "O 44%, F 25%, S 17%", "motion": "shifts SO₄ groups"}, {"frequency_cm-1": 234, "symmetry": "Ag", "relative_intensity": null, "raman_active": true, "kinetic_energy": "O 47%, F 41%"}, {"frequency_cm-1": 236, "symmetry": "Au (∥ b)", "relative_intensity": 9, "raman_active": false, "kinetic_energy": "F 69%"}, {"frequency_cm-1": 237, "symmetry": "Ag", "relative_intensity": null, "raman_active": true, "kinetic_energy": "O 72%", "motion": "turns SO₄ groups"}, {"frequency_cm-1": 245, "symmetry": "Bu (⊥ b)", "relative_intensity": 4, "raman_active": false, "kinetic_energy": "O 78%", "motion": "turns SO₄ groups"}, {"frequency_cm-1": 257, "symmetry": "Au (∥ b)", "relative_intensity": 12, "raman_active": false, "kinetic_energy": "F 81%", "motion": "stretches Pr–F"}, {"frequency_cm-1": 274, "symmetry": "Bu (⊥ b)", "relative_intensity": 9, "raman_active": false, "kinetic_energy": "F 88%", "motion": "stretches Pr–F"}, {"frequency_cm-1": 293, "symmetry": "Bg", "relative_intensity": null, "raman_active": true, "kinetic_energy": "F 91%", "motion": "stretches Pr–F"}, {"frequency_cm-1": 310, "symmetry": "Bu (⊥ b)", "relative_intensity": 12, "raman_active": false, "kinetic_energy": "F 92%", "motion": "stretches Pr–F"}, {"frequency_cm-1": 330, "symmetry": "Ag", "relative_intensity": null, "raman_active": true, "kinetic_energy": "F 90%", "motion": "stretches Pr–F"}, {"frequency_cm-1": 334, "symmetry": "Bg", "relative_intensity": null, "raman_active": true, "kinetic_energy": "F 93%", "motion": "stretches Pr–F"}, {"frequency_cm-1": 336, "symmetry": "Au (∥ b)", "relative_intensity": 4, "raman_active": false, "kinetic_energy": "F 92%", "motion": "stretches Pr–F"}, {"frequency_cm-1": 348, "symmetry": "Ag", "relative_intensity": null, "raman_active": true, "kinetic_energy": "F 96%", "motion": "stretches Pr–F"}, {"frequency_cm-1": 353, "symmetry": "Bu (⊥ b)", "relative_intensity": 21, "raman_active": false, "kinetic_energy": "F 84%", "motion": "stretches Pr–F"}, {"frequency_cm-1": 386, "symmetry": "Bg", "relative_intensity": null, "raman_active": true, "kinetic_energy": "F 93%", "motion": "stretches Pr–F"}, {"frequency_cm-1": 420, "symmetry": "Bu (⊥ b)", "relative_intensity": 0, "raman_active": false, "kinetic_energy": "O 99%", "motion": "bends SO₄ groups"}, {"frequency_cm-1": 425, "symmetry": "Bg", "relative_intensity": null, "raman_active": true, "kinetic_energy": "O 98%", "motion": "bends SO₄ groups"}, {"frequency_cm-1": 433, "symmetry": "Ag", "relative_intensity": null, "raman_active": true, "kinetic_energy": "F 96%", "motion": "stretches Pr–F"}, {"frequency_cm-1": 435, "symmetry": "Au (∥ b)", "relative_intensity": 0, "raman_active": false, "kinetic_energy": "O 82%, F 17%", "motion": "bends SO₄ groups"}, {"frequency_cm-1": 443, "symmetry": "Au (∥ b)", "relative_intensity": 0, "raman_active": false, "kinetic_energy": "F 75%, O 24%", "motion": "stretches Pr–F"}, {"frequency_cm-1": 446, "symmetry": "Ag", "relative_intensity": null, "raman_active": true, "kinetic_energy": "O 96%", "motion": "bends SO₄ groups"}, {"frequency_cm-1": 472, "symmetry": "Ag", "relative_intensity": null, "raman_active": true, "kinetic_energy": "O 99%", "motion": "bends SO₄ groups"}, {"frequency_cm-1": 483, "symmetry": "Au (∥ b)", "relative_intensity": 0, "raman_active": false, "kinetic_energy": "O 91%", "motion": "bends SO₄ groups"}, {"frequency_cm-1": 485, "symmetry": "Bu (⊥ b)", "relative_intensity": 0, "raman_active": false, "kinetic_energy": "O 96%", "motion": "bends SO₄ groups"}, {"frequency_cm-1": 492, "symmetry": "Bg", "relative_intensity": null, "raman_active": true, "kinetic_energy": "O 98%", "motion": "bends SO₄ groups"}, {"frequency_cm-1": 583, "symmetry": "Au (∥ b)", "relative_intensity": 8, "raman_active": false, "kinetic_energy": "O 75%, S 25%", "motion": "bends SO₄ groups"}, {"frequency_cm-1": 585, "symmetry": "Ag", "relative_intensity": null, "raman_active": true, "kinetic_energy": "O 75%, S 25%", "motion": "bends SO₄ groups"}, {"frequency_cm-1": 602, "symmetry": "Bu (⊥ b)", "relative_intensity": 9, "raman_active": false, "kinetic_energy": "O 75%, S 24%", "motion": "bends SO₄ groups"}, {"frequency_cm-1": 602, "symmetry": "Bg", "relative_intensity": null, "raman_active": true, "kinetic_energy": "O 80%, S 20%", "motion": "bends SO₄ groups"}, {"frequency_cm-1": 607, "symmetry": "Ag", "relative_intensity": null, "raman_active": true, "kinetic_energy": "O 75%, S 25%", "motion": "bends SO₄ groups"}, {"frequency_cm-1": 607, "symmetry": "Bu (⊥ b)", "relative_intensity": 0, "raman_active": false, "kinetic_energy": "O 79%, S 21%", "motion": "bends SO₄ groups"}, {"frequency_cm-1": 610, "symmetry": "Au (∥ b)", "relative_intensity": 0, "raman_active": false, "kinetic_energy": "O 79%, S 21%", "motion": "bends SO₄ groups"}, {"frequency_cm-1": 622, "symmetry": "Bg", "relative_intensity": null, "raman_active": true, "kinetic_energy": "O 79%, S 21%", "motion": "bends SO₄ groups"}, {"frequency_cm-1": 653, "symmetry": "Bu (⊥ b)", "relative_intensity": 10, "raman_active": false, "kinetic_energy": "O 75%, S 24%", "motion": "bends SO₄ groups"}, {"frequency_cm-1": 655, "symmetry": "Bg", "relative_intensity": null, "raman_active": true, "kinetic_energy": "O 77%, S 23%", "motion": "bends SO₄ groups"}, {"frequency_cm-1": 658, "symmetry": "Ag", "relative_intensity": null, "raman_active": true, "kinetic_energy": "O 76%, S 24%", "motion": "bends SO₄ groups"}, {"frequency_cm-1": 659, "symmetry": "Au (∥ b)", "relative_intensity": 0, "raman_active": false, "kinetic_energy": "O 75%, S 25%", "motion": "bends SO₄ groups"}, {"frequency_cm-1": 1011, "symmetry": "Bu (⊥ b)", "relative_intensity": 5, "raman_active": false, "kinetic_energy": "O 97%", "motion": "stretches S–O symmetrically"}, {"frequency_cm-1": 1014, "symmetry": "Au (∥ b)", "relative_intensity": 0, "raman_active": false, "kinetic_energy": "O 99%", "motion": "stretches S–O symmetrically"}, {"frequency_cm-1": 1015, "symmetry": "Bg", "relative_intensity": null, "raman_active": true, "kinetic_energy": "O 100%", "motion": "stretches S–O symmetrically"}, {"frequency_cm-1": 1018, "symmetry": "Ag", "relative_intensity": null, "raman_active": true, "kinetic_energy": "O 98%", "motion": "stretches S–O symmetrically"}, {"frequency_cm-1": 1069, "symmetry": "Bu (⊥ b)", "relative_intensity": 100, "raman_active": false, "kinetic_energy": "O 60%, S 40%", "motion": "stretches S–O antisymmetrically"}, {"frequency_cm-1": 1070, "symmetry": "Ag", "relative_intensity": null, "raman_active": true, "kinetic_energy": "O 60%, S 40%", "motion": "stretches S–O antisymmetrically"}, {"frequency_cm-1": 1082, "symmetry": "Au (∥ b)", "relative_intensity": 11, "raman_active": false, "kinetic_energy": "O 57%, S 43%", "motion": "stretches S–O antisymmetrically"}, {"frequency_cm-1": 1131, "symmetry": "Ag", "relative_intensity": null, "raman_active": true, "kinetic_energy": "O 57%, S 43%", "motion": "stretches S–O antisymmetrically"}, {"frequency_cm-1": 1132, "symmetry": "Bg", "relative_intensity": null, "raman_active": true, "kinetic_energy": "O 56%, S 44%", "motion": "stretches S–O antisymmetrically"}, {"frequency_cm-1": 1138, "symmetry": "Bu (⊥ b)", "relative_intensity": 7, "raman_active": false, "kinetic_energy": "O 55%, S 44%", "motion": "stretches S–O antisymmetrically"}, {"frequency_cm-1": 1139, "symmetry": "Au (∥ b)", "relative_intensity": 59, "raman_active": false, "kinetic_energy": "O 57%, S 43%", "motion": "stretches S–O antisymmetrically"}, {"frequency_cm-1": 1146, "symmetry": "Ag", "relative_intensity": null, "raman_active": true, "kinetic_energy": "O 56%, S 44%", "motion": "stretches S–O antisymmetrically"}, {"frequency_cm-1": 1152, "symmetry": "Bg", "relative_intensity": null, "raman_active": true, "kinetic_energy": "O 56%, S 44%", "motion": "stretches S–O antisymmetrically"}, {"frequency_cm-1": 1153, "symmetry": "Au (∥ b)", "relative_intensity": 67, "raman_active": false, "kinetic_energy": "O 56%, S 44%", "motion": "stretches S–O antisymmetrically"}, {"frequency_cm-1": 1165, "symmetry": "Bg", "relative_intensity": null, "raman_active": true, "kinetic_energy": "O 55%, S 44%", "motion": "stretches S–O antisymmetrically"}, {"frequency_cm-1": 1177, "symmetry": "Bu (⊥ b)", "relative_intensity": 90, "raman_active": false, "kinetic_energy": "O 56%, S 43%", "motion": "stretches S–O antisymmetrically"}]}, "structure": {"cell": {"a": 15.656, "b": 6.93, "c": 8.241, "beta": 115.71}, "sites": [["Na", "4e", 0, 0.1223, 0.25], ["Pr", "8f", 0.1197, 0.4086, 0.962], ["S", "8f", 0.1786, 0.0853, 0.6619], ["O", "8f", 0.1197, 0.0901, 0.1139], ["O", "8f", 0.1308, 0.2357, 0.5263], ["O", "8f", 0.1943, 0.1504, 0.8451], ["O", "8f", 0.2249, 0.4527, 0.3208], ["F", "4e", 0, 0.7886, 0.25], ["F", "8f", 0.0446, 0.4436, 0.1602]], "relaxed_in": "r²SCAN", "starting_structure": "a calculated one from the Materials Project"}, "ground_state": {"method": "r²SCAN", "program": "our DFT code", "energy_above_hull_meV_per_atom": 0, "magnetic_order_without_4f_moments": "none"}, "notes_on_the_results": {"notes": ["The second strongest line, at 1177 cm⁻¹, is 90% as strong as the strongest, so a small error could make them change places.", "The Born charges, as means over directions and each element's atoms, are 1.18 for Na, 4.15 for Pr, 3.70 for S, −1.60 for O and −1.36 for F. A line's dipole needn't follow from the mean Born charges, since their principal values run from −2.79 to −0.87 for O and from −1.92 to −0.82 for F."]}, "run_times": {"this_property": ["Our DFT code, r²SCAN DFPT Γ-point phonons, permittivity and Born charges with their ground state (32 atoms, 30 k-points): 21 min on 16 vCPUs (Intel Xeon)."]}}